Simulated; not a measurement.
{"formula": "Sr3MgSi2O8", "space_group": "P-3m1", "property": "phonon spectrum", "method": {"name": "harmonic phonons by finite displacements in r²SCAN", "program": "Our DFT code for the forces and phonopy 4.13 for the interpolation, with our own scripts for the force constants and sums", "known_error": "In our tests of r²SCAN, 11 of 136 crystals with a measured structure had an imaginary mode, and in 7 crystals whose lowest mode was at 20i to 73i cm⁻¹, VASP's lay within 9 cm⁻¹ of it."}, "notes": ["The force constants are from frozen waves at 4 distinct wavevectors, on a superlattice that is at least 10 Å across.", "The LO–TO splitting is from Born charges and ε∞ found by perturbation theory in our DFT code with r²SCAN.", "The optical frequencies at Γ are without the shift of the longitudinal modes.", "The zone's boundary is listed only where a wave doubles the cell.", "The dispersion's lines are in the reciprocal axes of the conventional cell, and run from Γ up to the wave that doubles the primitive cell. A point with * is interpolated, which is least sure for the lowest branches, and can make a real mode imaginary. At ζ = 0 the longitudinal modes have their shift for that direction.", "A negative frequency is an imaginary one.", "The remaining notes are on the crystal's structure and ground state.", "The gap in r²SCAN is typically 20 to 30% too narrow, by our tests."], "caution": "Some of these results are doubtful; see the notes after them.", "values": {"has_imaginary_modes": true, "most_imaginary_frequency_cm-1": -69, "most_imaginary_at": "A", "highest_frequency_cm-1": 1118, "optical_frequencies_at_gamma_cm-1": [-45, -45, 105, 105, 120, 136, 136, 137, 139, 139, 151, 165, 165, 181, 203, 203, 220, 296, 333, 333, 370, 376, 376, 381, 381, 505, 505, 509, 509, 517, 561, 869, 869, 882, 889, 889, 897, 1035, 1036], "highest_longitudinal_frequency_at_gamma_cm-1": 1118, "frequencies_at_zone_boundary_cm-1": {"A": [-69, -69, 72, 72, 99, 99, 120, 120, 120, 144, 153, 153, 163, 163, 173, 181, 191, 203, 208, 208, 319, 337, 337, 371, 371, 381, 381, 406, 498, 498, 514, 514, 526, 566, 868, 868, 890, 890, 895, 895, 1038, 1118], "L": [22, 65, 102, 104, 112, 120, 127, 133, 142, 153, 160, 166, 172, 189, 207, 224, 229, 238, 263, 271, 277, 320, 336, 339, 347, 367, 386, 433, 496, 504, 508, 509, 536, 548, 868, 871, 874, 889, 916, 961, 1041, 1043], "M": [39, 48, 51, 104, 107, 109, 120, 125, 132, 146, 154, 155, 163, 178, 203, 240, 245, 248, 255, 266, 281, 313, 334, 335, 340, 376, 403, 404, 486, 522, 523, 528, 536, 557, 867, 868, 876, 889, 911, 984, 1023, 1024]}, "dispersion_cm-1": {"(ζ, 0, 0)": {"ζ = 0": [-45, 0, 0, 0, 57, 105, 105, 120, 136, 137, 139, 139, 145, 151, 165, 181, 203, 203, 220, 228, 296, 333, 351, 370, 376, 381, 381, 423, 505, 509, 509, 517, 531, 561, 869, 869, 882, 889, 897, 968, 1035, 1036], "ζ = 1/4*": [-24, 52, 60, 76, 92, 104, 119, 126, 135, 143, 147, 152, 160, 167, 181, 210, 215, 224, 230, 240, 274, 333, 341, 361, 364, 381, 393, 404, 492, 516, 519, 527, 533, 557, 867, 868, 887, 889, 897, 977, 1029, 1030], "ζ = 1/2": [39, 48, 51, 104, 107, 109, 120, 125, 132, 146, 154, 155, 163, 178, 203, 240, 245, 248, 255, 266, 281, 313, 334, 335, 340, 376, 403, 404, 486, 522, 523, 528, 536, 557, 867, 868, 876, 889, 911, 984, 1023, 1024]}, "(ζ, ζ, 0)": {"ζ = 0": [-45, 0, 0, 0, 57, 105, 105, 120, 136, 137, 139, 139, 145, 151, 165, 181, 203, 203, 220, 228, 296, 333, 351, 370, 376, 381, 381, 423, 505, 509, 509, 517, 531, 561, 869, 869, 882, 889, 897, 968, 1035, 1036], "ζ = 1/3*": [40, 40, 47, 104, 114, 114, 126, 127, 127, 146, 160, 160, 210, 213, 230, 230, 244, 244, 247, 247, 247, 288, 346, 346, 367, 374, 374, 407, 499, 520, 520, 520, 549, 549, 871, 871, 885, 885, 908, 982, 1022, 1022], "ζ = 1/2": [39, 48, 51, 104, 107, 109, 120, 125, 132, 146, 154, 155, 163, 178, 203, 240, 245, 248, 255, 266, 281, 313, 334, 335, 340, 376, 403, 404, 486, 522, 523, 528, 536, 557, 867, 868, 876, 889, 911, 984, 1023, 1024]}, "(0, 0, ζ)": {"ζ = 0": [-45, -45, 0, 0, 0, 105, 105, 120, 136, 136, 139, 139, 149, 151, 165, 165, 181, 203, 203, 270, 296, 333, 333, 376, 376, 381, 381, 434, 505, 505, 509, 509, 547, 561, 869, 869, 887, 889, 889, 897, 1036, 1118], "ζ = 1/4*": [-59, -59, 43, 43, 93, 110, 110, 120, 122, 122, 148, 148, 156, 165, 165, 171, 181, 205, 205, 241, 311, 335, 335, 373, 373, 382, 382, 421, 501, 501, 512, 512, 536, 565, 868, 868, 889, 889, 890, 897, 1037, 1118], "ζ = 1/2": [-69, -69, 72, 72, 99, 99, 120, 120, 120, 144, 153, 153, 163, 163, 173, 181, 191, 203, 208, 208, 319, 337, 337, 371, 371, 381, 381, 406, 498, 498, 514, 514, 526, 566, 868, 868, 890, 890, 895, 895, 1038, 1118]}}, "density_of_states": {"bin_width_cm-1": 100, "percent_of_modes": [7, 27, 14, 14, 5, 12, 0, 0, 10, 4, 5, 0], "percent_imaginary": 1.3}, "mean_frequency_cm-1": null, "zero_point_energy_meV_per_atom": null, "vibrational_entropy_J_per_K_mol_atoms": null, "isochoric_heat_capacity_J_per_K_mol_atoms": null}, "structure": {"cell": {"a": 5.449, "c": 6.925}, "sites": [["Sr", "1a", 0, 0, 0], ["Sr", "2d", "1/3", "2/3", 0.3419], ["Mg", "1b", 0, 0, 0.5], ["Si", "2d", "1/3", "2/3", 0.7775], ["O", "2d", "1/3", "2/3", 0.0075], ["O", "6i", 0.1733, 0.8267, 0.6841]], "relaxed_in": "r²SCAN", "starting_structure": "a calculated one from the Alexandria database"}, "ground_state": {"method": "r²SCAN", "program": "our DFT code", "energy_above_hull_meV_per_atom": 6, "magnetic_order": "none"}, "notes_on_the_results": {"notes": ["There are imaginary modes at 2 of the 4 wavevectors that were calculated. The lowest calculated mode is 69i cm⁻¹ at A. It has 53% of its kinetic energy on O and 47% on Sr, and moves the atoms mostly perpendicular to c. O moves furthest. So the crystal would distort at 0 K, unless zero-point motion prevents it. Heat can make such a structure stable, which harmonic phonons can't show.", "The sums over the modes don't count as values, since they need every mode to be real. With every imaginary mode, which is 1.3% of all, taken as a real one of the same size, the sums over the zone give a mean frequency of 391 cm⁻¹, a zero-point energy of 72.8 meV per atom, and at 298 K an entropy of 21.5 and a heat capacity of 18.3 J/(K·mol of atoms). The lowest gap in the spectrum runs from 434 to 486 cm⁻¹.", "The remaining notes are on the crystal's structure and ground state.", "The crystal lies 6 meV per atom above another structure of this formula, one from the Materials Project in space group C2/c."]}, "run_times": {"this_property": ["Our DFT code, r²SCAN single point, 15 runs (14 atoms, 72 k-points): 11 to 23 s each on 4 vCPUs (AMD EPYC), summing to 4.8 min.", "Our DFT code, r²SCAN single point, 34 runs (28 atoms, 36 k-points): 6 to 14 s each on 16 vCPUs (AMD EPYC), summing to 6.3 min.", "Our DFT code, r²SCAN DFPT permittivity and Born charges with their ground state (14 atoms, 72 k-points, further k-points of its own for the field's response): 9 s on 16 vCPUs (AMD EPYC).", "phonopy, phonon spectrum and thermal properties from given force constants (14 atoms): 5 s on 4 vCPUs (AMD EPYC).", "phonopy, phonon density of states from given force constants (14 atoms): 3 s on 4 vCPUs (AMD EPYC).", "phonopy, phonon dispersion from given force constants (14 atoms): 2 s on 4 vCPUs (AMD EPYC).", "Together these used 2.1 vCPU-hours."]}}